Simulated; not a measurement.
{"formula": "LaNi6Ge4", "space_group": "P-6m2", "property": "orbital make-up of the electronic states", "method": {"name": "r²SCAN, with Löwdin's projections of the states", "program": "our DFT code", "known_error": "In our tests on 61 crystals, our DFT code and VASP agreed within 0.05 eV on a centre and 1 point on a share nine times in ten, but another choice of orbitals often changes a share by 10 to 60% of itself, and typically moves a centre by 0.1 eV, or by 0.3 for an early metal's d and 0.7 for a metal's p."}, "notes": ["Our DFT code projects the states on free atoms' orbitals, made orthogonal by Löwdin's method, and our own script averages over energy, so counts and shares are approximate.", "A shell's centre is the mean energy of the middle 80% of its filled states, over all its element's atoms, and its marks are the means around their 10% and 90% points. Its count includes its share of the bonds, so a formally empty shell has one too.", "Energies are from the Fermi level, and states are counted down to −12 eV, or −17 for La 5d, Ge 4s and Ge 4p. A shell may have gaps between its marks, so its centre is a mean and needn't be a level. Weight in a distant band can pull a mark far out, and the centre too.", "Densities of states are of both spins, and are converged to about 5%, except beside narrow peaks and in dips. Those at the Fermi level are averaged over about 0.1 eV, so beside a steep edge they take in its tail.", "The rest of the states lies in shells that aren't named, such as most elements' outer s, or in no orbital, as between the atoms. Most metals' empty p shells aren't projected on, so their neighbours' counts and shares take in part of that weight.", "The d shell of La is wide enough to take in part of the neighbours' states, so its weight in the filled states and at the Fermi level can be too high.", "The f shell of La is empty in the free atom, so its count is mixed in from other states, and its weight in the filled states and at the Fermi level depends much on the projection."], "values": {"filled_shells": {"La 5d": {"electrons_per_atom": 2.5, "centre_eV": -3.23, "lower_mark_eV": -8.6, "upper_mark_eV": -0.5}, "La 4f": {"electrons_per_atom": 0.2, "centre_eV": -2.19, "lower_mark_eV": -5.5, "upper_mark_eV": -0.5}, "Ni 3d": {"electrons_per_atom": 8.9, "centre_eV": -2.12, "lower_mark_eV": -3.7, "upper_mark_eV": -1.0}, "Ge 4s": {"electrons_per_atom": 1.4, "centre_eV": -9.44, "lower_mark_eV": -11.7, "upper_mark_eV": -4.8}, "Ge 4p": {"electrons_per_atom": 3.0, "centre_eV": -4.07, "lower_mark_eV": -7.5, "upper_mark_eV": -1.3}}, "states_at_the_fermi_level_per_eV_per_atom": 0.59, "mean_states_per_eV_per_atom_in_ranges_from_the_fermi_level": {"−1.5 to 0 eV": 0.87, "−0.3 to 0 eV": 0.54, "0 to 0.3 eV": 0.64, "0 to 1.5 eV": 0.41}, "shares_at_the_fermi_level_percent": {"Ni 3d": 60, "Ge 4p": 21, "La 5d": 10, "Ge 4s": 2, "La 4f": 1, "the rest": 6}, "states_at_the_fermi_level_per_eV_per_atom_of_its_element": {"La 5d": 0.66, "La 4f": 0.051, "Ni 3d": 0.65, "Ge 4s": 0.03, "Ge 4p": 0.33}}, "structure": {"cell": {"a": 6.785, "c": 3.859}, "sites": [["La", "1a", 0, 0, 0], ["Ni", "3j", 0.5377, 0.4623, 0], ["Ni", "3k", 0.2081, 0.7919, 0.5], ["Ge", "1c", "1/3", "2/3", 0], ["Ge", "3k", 0.8031, 0.1969, 0.5]], "relaxed_in": "r²SCAN", "starting_structure": "a calculated one from the Alexandria database"}, "ground_state": {"method": "r²SCAN", "program": "our DFT code", "energy_above_hull_meV_per_atom": 42, "magnetic_order": "none"}, "notes_on_the_results": {"notes": ["Within 1.5 eV of the Fermi level the density of states, per eV and atom and averaged over about 0.1 eV, is highest (2.81) at the lower end of that range. Within 1.5 eV of the Fermi level it is lowest (0.25) at +0.80 eV."]}, "run_times": {"this_property": ["Our DFT code, r²SCAN single point with density of states (11 atoms, 324 k-points, 2,057-point k-mesh for the density of states): 26 s on 16 vCPUs (AMD EPYC)."]}}